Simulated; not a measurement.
{"formula": "Pr3Si2S8Br", "space_group": "C2/c", "property": "electric field gradients and quadrupole couplings", "method": {"name": "r²SCAN", "program": "our DFT code", "known_error": "In our tests on 74 crystals, 83 quadrupole couplings of various elements lay typically 10% from the measured ones, and within 25% four times in five, though small ones can be far off."}, "notes": ["The gradients are for atoms at rest. Vzz is the tensor's principal value of largest size. A coupling is the size of eQVzz/h, for the isotope's tabulated quadrupole moment Q (Stone, IAEA, INDC(NDS)-0833, 2021). A site's number counts its element's sites in the structure's order.", "Any hyperfine field from the 4f moments of Pr is left out.", "The remaining notes are on the crystal's structure and ground state.", "Pr is calculated as trivalent, with its 4f electrons held in the core, so their moment and levels are left out. Its PAW file is pslibrary's, regenerated with an added f projector that was set by agreement with VASP.", "The gap in r²SCAN is usually too narrow, but the 4f levels that are left out, above all Pr's and Tb's, can really lie inside a wide gap, and make the real one narrower still."], "values": {"sites": {"Pr1": {"Vzz_1e21_V_per_m2": null}, "Pr2": {"Vzz_1e21_V_per_m2": null}, "Si": {"Vzz_1e21_V_per_m2": -0.85, "asymmetry": 0.17}, "S1": {"Vzz_1e21_V_per_m2": 8.85, "asymmetry": 0.2, "isotope": "33S", "quadrupole_coupling_size_MHz": 14.9, "highest_NQR_line_MHz": 7.48}, "S2": {"Vzz_1e21_V_per_m2": 9.15, "asymmetry": 0.17, "isotope": "33S", "quadrupole_coupling_size_MHz": 15.4, "highest_NQR_line_MHz": 7.72}, "S3": {"Vzz_1e21_V_per_m2": 8.63, "asymmetry": 0.13, "isotope": "33S", "quadrupole_coupling_size_MHz": 14.5, "highest_NQR_line_MHz": 7.26}, "S4": {"Vzz_1e21_V_per_m2": 7.6, "asymmetry": 0.46, "isotope": "33S", "quadrupole_coupling_size_MHz": 12.7, "highest_NQR_line_MHz": 6.59}, "Br": {"Vzz_1e21_V_per_m2": -14.1, "asymmetry": 0.19, "Vzz_axis": "at 90° to its shortest bond (to Pr)", "isotope": "79Br", "quadrupole_coupling_size_MHz": 105, "highest_NQR_line_MHz": 52.8}}}, "structure": {"cell": {"a": 15.831, "b": 7.786, "c": 11.005, "beta": 97.21}, "sites": [["Pr", "4e", 0, 0.1073, 0.25], ["Pr", "8f", 0.1952, 0.379, 0.6844], ["Si", "8f", 0.1602, 0.034, 0.0305], ["S", "8f", 0.0668, 0.1546, 0.5495], ["S", "8f", 0.1459, 0.2467, 0.1448], ["S", "8f", 0.1487, 0.0946, 0.842], ["S", "8f", 0.2169, 0.4287, 0.4155], ["Br", "4e", 0, 0.5047, 0.25]], "relaxed_in": "r²SCAN", "starting_structure": "a measured one from the Crystallography Open Database"}, "ground_state": {"method": "r²SCAN", "program": "our DFT code", "energy_above_hull_meV_per_atom": 0, "magnetic_order_without_4f_moments": "none"}, "notes_on_the_results": {"notes": ["In 10²¹ V/m², Vzz comes out as −12.8 (asymmetry 0.76) at Pr1 and −8.21 (asymmetry 0.73) at Pr2. That isn't given as a value, since the 4f electrons are frozen as a round shell, which leaves out their own gradient.", "By Löwdin's projections, Br's p orbital along the axis of Vzz holds 1.92 electrons, and the two across it 1.78 each on average. These counts move charge from anions to cations, so they compare only between sites with like neighbours, and to about 0.03 electron. In our tests an imbalance of under 0.2 electron followed the gradient poorly."]}, "run_times": {"this_property": ["Our DFT code, r²SCAN single point with electric field gradients (28 atoms, 64 k-points): 13 s on 16 vCPUs (AMD EPYC).", "Our DFT code, r²SCAN single point (28 atoms, 64 k-points): 18 s on 16 vCPUs (AMD EPYC).", "Together these used 8.3 vCPU-minutes."]}}